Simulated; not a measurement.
{"material": "monolayer h-BN on Ti(11-20)", "family": "monolayer boron nitride on conductors", "design": {"channel": "h-BN", "contact": "Ti", "face": "(11-20)"}, "system": "monolayer h-BN on Ti(11-20)", "channel": "h-BN", "contact": "Ti", "contact_structure": "hcp", "contact_face": "(11-20)", "method": "One unstrained sheet on a slab of the contact, relaxed in r²SCAN+rVV10 by our DFT code, with 0.1 eV of Gaussian smearing, from a structure that the learned potential PET-MAD had chosen and relaxed. The free sheet's HSE06 band edges, with spin–orbit shifts from r²SCAN in VASP, are placed by the electrostatic potential at the sheet's innermost atoms. The values are the cells' weighted mean.", "check_against_measurements": {"summary": "Against published spectra on nine clean conductors (graphite, and faces of Cu, Ni, Pt, Ir, Rh and Ru, such as those of Fernandez et al.), the hole barriers were all too low, by 0.49 eV on average. The change from one contact to another was 0.40 eV off (root mean square), against 0.93 for predicting no change, or 0.39 against 0.52 without Ni. Rh counts at the upper of its two bands, and Ru at an upper band that was read by eye from a figure of Brugger et al. (2008). With the value that they state, the change is 1.14 eV off, against 1.44. A tenth measured contact gave no result. The other properties, the metallic compounds and the layered conductors but graphite weren't compared. These figures are from single relaxations, with no second start close to the contact.", "properties": {"hole barrier": {"bar": "missed, with an error in a change of 1.14 eV if Ru counts at its source's own value, against a bar of 0.40 and 1.44 for predicting no change, though the least resolved change rests on the 0.40 eV that its upper band gives", "least_change_taken_as_resolved": "0.4 eV"}}}, "known_limit": "A grown sheet's large moiré, with its tightly and loosely bound regions, isn't represented. Free h-BN's calculated conduction edge lies at Γ and near the vacuum level, so it is probably a diffuse state outside the sheet, which a contact would move. It was shifted rigidly all the same. The barrier to the sheet's own band at K is about 0.5 eV higher. The relaxation finds one minimum, from a learned potential's choice, though the sheet may have both a close one and a distant one.", "limits": "This is an ideal, clean and static contact to an undoped sheet, unlike a metal that is evaporated straight onto one. The free sheet's edges are moved rigidly, which leaves out the contact's screening of the gap and the mixing of their states. Barriers read from transistors can be far lower. Only pure Fe, Co and Ni have spin, and no charge density wave is looked for. The sheet can shift one thin slab's work function by up to about 0.3 eV.", "caution": "Some of these results are doubtful; see the notes after them.", "definitions": "The electron barrier is the sheet's conduction edge less the Fermi level, and the hole barrier the Fermi level less its valence edge. The spacing is between the two facing planes of atoms. The work of separation parts the two without letting either relax.", "free_sheet": {"structure": "honeycomb", "lattice_A": [2.499, 2.499], "ionisation_energy_eV": 6.576, "electron_affinity_eV": 0.955}, "values": {"electron_barrier_eV": 1.57, "hole_barrier_eV": 4.051, "work_function_of_slab_underside_eV": 3.313, "vacuum_level_change_on_adding_sheet_eV": -0.314, "rigid_work_of_separation_J_per_m2": 1.254, "spacing_between_outer_planes_A": 2.2}, "cells": [{"contact_thickness": "6 planes", "contact_strains": [0.0374, -0.0366], "area_A2": 70.33, "weight": 0.5, "values": {"electron_barrier_eV": 1.57, "hole_barrier_eV": 4.051, "work_function_of_slab_underside_eV": 3.313, "vacuum_level_change_on_adding_sheet_eV": -0.312, "rigid_work_of_separation_J_per_m2": 1.263, "spacing_between_outer_planes_A": 2.196}, "largest_force_eV_per_A": 0.032, "structure_from_learned_potential": {"cell_A": [[-1.25, 6.494, 0.0], [-9.998, -4.329, 0.0], [0.0, 0.0, 23.879]], "symbols": ["B", "N", "B", "N", "B", "N", "B", "N", "B", "N", "B", "N", "B", "N", "B", "N", "B", "N", "B", "N", "B", "N", "B", "N", "B", "N", "Ti", "Ti", "Ti", "Ti", "Ti", "Ti", "Ti", "Ti", "Ti", "Ti", "Ti", "Ti", "Ti", "Ti", "Ti", "Ti", "Ti", "Ti", "Ti", "Ti", "Ti", "Ti", "Ti", "Ti", "Ti", "Ti", "Ti", "Ti", "Ti", "Ti", "Ti", "Ti", "Ti", "Ti", "Ti", "Ti"], "positions_A": [[-10.217, 2.814, 16.382], [-10.225, 4.222, 16.74], [-11.454, 4.957, 16.558], [-11.468, 6.38, 16.371], [-7.718, 2.741, 16.723], [-7.725, 4.166, 16.487], [-8.988, 4.901, 16.429], [-8.945, 6.367, 16.301], [-10.215, 7.101, 16.192], [-10.204, 8.55, 16.432], [-6.469, 4.899, 16.296], [-6.459, 6.372, 16.463], [-7.713, 7.104, 16.542], [-7.73, 8.515, 16.879], [-3.992, 4.95, 16.247], [-3.999, 6.413, 16.362], [-5.226, 7.116, 16.574], [-5.239, 8.558, 16.675], [-6.489, 9.26, 16.786], [-6.464, 10.679, 16.531], [-1.467, 4.958, 16.104], [-1.479, 6.428, 16.213], [-2.741, 7.15, 16.209], [-2.718, 8.586, 16.449], [-3.985, 9.282, 16.464], [-3.98, 10.708, 16.322], [-4.388, 3.279, 14.526], [-0.076, -0.096, 14.048], [-7.056, -0.525, 14.18], [-3.96, -0.131, 14.31], [-1.433, 3.461, 14.432], [-8.284, 3.008, 14.354], [-5.045, -2.145, 12.74], [-2.16, 1.435, 12.704], [-9.167, 0.723, 12.725], [-6.171, 1.586, 12.771], [-3.372, 5.1, 12.69], [-9.111, -2.088, 12.798], [-7.082, -0.722, 11.305], [-4.166, 2.886, 11.305], [0.0, 0.0, 11.305], [-8.401, 3.006, 11.305], [-4.235, 0.12, 11.305], [-1.319, 3.728, 11.305], [-9.165, 0.722, 9.806], [-4.999, -2.165, 9.806], [-2.083, 1.443, 9.806], [-9.234, -2.044, 9.806], [-6.318, 1.563, 9.806], [-3.402, 5.171, 9.806], [0.0, 0.0, 8.352], [-7.082, -0.722, 8.352], [-4.166, 2.886, 8.352], [-1.319, 3.728, 8.352], [-8.401, 3.006, 8.352], [-4.235, 0.12, 8.352], [-2.083, 1.443, 7.0], [-9.165, 0.722, 7.0], [-4.999, -2.165, 7.0], [-3.402, 5.171, 7.0], [-9.234, -2.044, 7.0], [-6.318, 1.563, 7.0]]}, "structure_after_dft": {"cell_A": [[-1.25, 6.494, 0.0], [-9.998, -4.329, 0.0], [0.0, 0.0, 23.879]], "symbols": ["B", "N", "B", "N", "B", "N", "B", "N", "B", "N", "B", "N", "B", "N", "B", "N", "B", "N", "B", "N", "B", "N", "B", "N", "B", "N", "Ti", "Ti", "Ti", "Ti", "Ti", "Ti", "Ti", "Ti", "Ti", "Ti", "Ti", "Ti", "Ti", "Ti", "Ti", "Ti", "Ti", "Ti", "Ti", "Ti", "Ti", "Ti", "Ti", "Ti", "Ti", "Ti", "Ti", "Ti", "Ti", "Ti", "Ti", "Ti", "Ti", "Ti", "Ti", "Ti"], "positions_A": [[-10.205, 2.886, 16.326], [-10.207, 4.284, 16.767], [-11.437, 5.012, 16.63], [-11.457, 6.429, 16.424], [-7.706, 2.817, 16.598], [-7.737, 4.249, 16.342], [-8.977, 4.971, 16.526], [-8.941, 6.426, 16.34], [-10.211, 7.153, 16.254], [-10.198, 8.609, 16.396], [-6.474, 4.984, 16.039], [-6.455, 6.434, 16.44], [-7.695, 7.173, 16.52], [-7.724, 8.595, 16.797], [-3.968, 4.996, 16.217], [-3.992, 6.458, 16.326], [-5.222, 7.165, 16.577], [-5.237, 8.615, 16.658], [-6.488, 9.33, 16.69], [-6.46, 10.725, 16.311], [-1.455, 5.01, 16.146], [-1.473, 6.482, 16.248], [-2.729, 7.203, 16.262], [-2.709, 8.637, 16.496], [-3.976, 9.337, 16.509], [-3.965, 10.763, 16.368], [-4.356, 3.141, 14.343], [-0.071, -0.05, 14.079], [-7.111, -0.57, 14.149], [-4.026, 0.041, 14.218], [-1.484, 3.481, 14.411], [-8.464, 2.84, 14.21], [-5.026, -2.109, 12.784], [-2.081, 1.455, 12.709], [-9.145, 0.686, 12.726], [-6.308, 1.579, 12.746], [-3.418, 5.138, 12.71], [-9.194, -2.099, 12.789], [-7.082, -0.722, 11.315], [-4.166, 2.886, 11.315], [0.0, 0.0, 11.315], [-8.401, 3.006, 11.315], [-4.235, 0.12, 11.315], [-1.319, 3.728, 11.315], [-9.165, 0.722, 9.862], [-4.999, -2.165, 9.862], [-2.083, 1.443, 9.862], [-9.234, -2.044, 9.862], [-6.318, 1.563, 9.862], [-3.402, 5.171, 9.862], [0.0, 0.0, 8.426], [-7.082, -0.722, 8.426], [-4.166, 2.886, 8.426], [-1.319, 3.728, 8.426], [-8.401, 3.006, 8.426], [-4.235, 0.12, 8.426], [-2.083, 1.443, 7.07], [-9.165, 0.722, 7.07], [-4.999, -2.165, 7.07], [-3.402, 5.171, 7.07], [-9.234, -2.044, 7.07], [-6.318, 1.563, 7.07]]}}, {"contact_thickness": "7 planes", "contact_strains": [0.0374, -0.0366], "area_A2": 70.33, "weight": 0.5, "values": {"electron_barrier_eV": 1.57, "hole_barrier_eV": 4.051, "work_function_of_slab_underside_eV": 3.313, "vacuum_level_change_on_adding_sheet_eV": -0.315, "rigid_work_of_separation_J_per_m2": 1.245, "spacing_between_outer_planes_A": 2.203}, "largest_force_eV_per_A": 0.04, "structure_from_learned_potential": {"cell_A": [[-1.25, 6.494, 0.0], [-9.998, -4.329, 0.0], [0.0, 0.0, 25.342]], "symbols": ["B", "N", "B", "N", "B", "N", "B", "N", "B", "N", "B", "N", "B", "N", "B", "N", "B", "N", "B", "N", "B", "N", "B", "N", "B", "N", "Ti", "Ti", "Ti", "Ti", "Ti", "Ti", "Ti", "Ti", "Ti", "Ti", "Ti", "Ti", "Ti", "Ti", "Ti", "Ti", "Ti", "Ti", "Ti", "Ti", "Ti", "Ti", "Ti", "Ti", "Ti", "Ti", "Ti", "Ti", "Ti", "Ti", "Ti", "Ti", "Ti", "Ti", "Ti", "Ti", "Ti", "Ti", "Ti", "Ti", "Ti", "Ti"], "positions_A": [[-10.216, 2.81, 17.846], [-10.224, 4.219, 18.203], [-11.453, 4.953, 18.023], [-11.468, 6.377, 17.837], [-7.717, 2.738, 18.186], [-7.725, 4.162, 17.948], [-8.988, 4.898, 17.892], [-8.945, 6.364, 17.764], [-10.215, 7.098, 17.657], [-10.203, 8.546, 17.896], [-6.468, 4.896, 17.761], [-6.458, 6.368, 17.93], [-7.712, 7.1, 18.005], [-7.729, 8.511, 18.342], [-3.992, 4.946, 17.717], [-3.998, 6.409, 17.836], [-5.225, 7.113, 18.045], [-5.239, 8.554, 18.148], [-6.489, 9.256, 18.255], [-6.464, 10.676, 18.002], [-1.467, 4.954, 17.57], [-1.479, 6.425, 17.68], [-2.74, 7.146, 17.683], [-2.718, 8.582, 17.92], [-3.985, 9.278, 17.934], [-3.98, 10.704, 17.789], [-4.388, 3.278, 15.998], [-0.076, -0.099, 15.515], [-7.058, -0.526, 15.644], [-3.959, -0.136, 15.783], [-1.433, 3.456, 15.9], [-8.285, 3.004, 15.82], [-5.047, -2.143, 14.207], [-2.166, 1.435, 14.171], [-9.168, 0.724, 14.186], [-6.162, 1.584, 14.236], [-3.368, 5.096, 14.16], [-9.11, -2.091, 14.261], [-7.082, -0.722, 12.768], [-4.166, 2.886, 12.768], [0.0, 0.0, 12.768], [-8.401, 3.006, 12.768], [-4.235, 0.12, 12.768], [-1.319, 3.728, 12.768], [-9.165, 0.722, 11.299], [-4.999, -2.165, 11.299], [-2.083, 1.443, 11.299], [-9.234, -2.044, 11.299], [-6.318, 1.563, 11.299], [-3.402, 5.171, 11.299], [0.0, 0.0, 9.798], [-7.082, -0.722, 9.798], [-4.166, 2.886, 9.798], [-1.319, 3.728, 9.798], [-8.401, 3.006, 9.798], [-4.235, 0.12, 9.798], [-2.083, 1.443, 8.346], [-9.165, 0.722, 8.346], [-4.999, -2.165, 8.346], [-3.402, 5.171, 8.346], [-9.234, -2.044, 8.346], [-6.318, 1.563, 8.346], [-4.166, 2.886, 7.0], [0.0, 0.0, 7.0], [-7.082, -0.722, 7.0], [-4.235, 0.12, 7.0], [-1.319, 3.728, 7.0], [-8.401, 3.006, 7.0]]}, "structure_after_dft": {"cell_A": [[-1.25, 6.494, 0.0], [-9.998, -4.329, 0.0], [0.0, 0.0, 25.342]], "symbols": ["B", "N", "B", "N", "B", "N", "B", "N", "B", "N", "B", "N", "B", "N", "B", "N", "B", "N", "B", "N", "B", "N", "B", "N", "B", "N", "Ti", "Ti", "Ti", "Ti", "Ti", "Ti", "Ti", "Ti", "Ti", "Ti", "Ti", "Ti", "Ti", "Ti", "Ti", "Ti", "Ti", "Ti", "Ti", "Ti", "Ti", "Ti", "Ti", "Ti", "Ti", "Ti", "Ti", "Ti", "Ti", "Ti", "Ti", "Ti", "Ti", "Ti", "Ti", "Ti", "Ti", "Ti", "Ti", "Ti", "Ti", "Ti"], "positions_A": [[-10.184, 2.894, 17.772], [-10.184, 4.291, 18.217], [-11.414, 5.019, 18.088], [-11.434, 6.435, 17.88], [-7.683, 2.823, 18.059], [-7.712, 4.256, 17.815], [-8.953, 4.978, 17.983], [-8.917, 6.432, 17.792], [-10.187, 7.16, 17.695], [-10.174, 8.616, 17.846], [-6.449, 4.988, 17.522], [-6.43, 6.44, 17.909], [-7.672, 7.179, 17.975], [-7.701, 8.6, 18.258], [-3.942, 5.0, 17.7], [-3.968, 6.463, 17.804], [-5.198, 7.171, 18.052], [-5.213, 8.62, 18.136], [-6.464, 9.335, 18.157], [-6.435, 10.732, 17.786], [-1.435, 5.017, 17.631], [-1.452, 6.488, 17.714], [-2.707, 7.208, 17.741], [-2.688, 8.643, 17.966], [-3.954, 9.344, 17.99], [-3.939, 10.771, 17.864], [-4.357, 3.124, 15.789], [-0.07, -0.051, 15.542], [-7.1, -0.568, 15.603], [-4.017, 0.044, 15.687], [-1.486, 3.489, 15.882], [-8.472, 2.839, 15.667], [-5.01, -2.107, 14.248], [-2.076, 1.455, 14.176], [-9.135, 0.685, 14.196], [-6.308, 1.58, 14.212], [-3.414, 5.136, 14.181], [-9.199, -2.095, 14.262], [-7.082, -0.722, 12.785], [-4.166, 2.886, 12.785], [0.0, 0.0, 12.785], [-8.401, 3.006, 12.785], [-4.235, 0.12, 12.785], [-1.319, 3.728, 12.785], [-9.165, 0.722, 11.324], [-4.999, -2.165, 11.324], [-2.083, 1.443, 11.324], [-9.234, -2.044, 11.324], [-6.318, 1.563, 11.324], [-3.402, 5.171, 11.324], [0.0, 0.0, 9.872], [-7.082, -0.722, 9.872], [-4.166, 2.886, 9.872], [-1.319, 3.728, 9.872], [-8.401, 3.006, 9.872], [-4.235, 0.12, 9.872], [-2.083, 1.443, 8.427], [-9.165, 0.722, 8.427], [-4.999, -2.165, 8.427], [-3.402, 5.171, 8.427], [-9.234, -2.044, 8.427], [-6.318, 1.563, 8.427], [-4.166, 2.886, 7.076], [0.0, 0.0, 7.076], [-7.082, -0.722, 7.076], [-4.235, 0.12, 7.076], [-1.319, 3.728, 7.076], [-8.401, 3.006, 7.076]]}}], "notes_on_the_results": {"notes": ["in the first cell, the atoms of the sheet's lowest plane differ in height by 0.8 Å, so the barriers are means over unlike places", "in the second cell, the atoms of the sheet's lowest plane differ in height by 0.7 Å, so the barriers are means over unlike places", "the sheet is chemically bound, by over 1 J/m², so mixed states may lie in its gap, and the barriers only say where the free sheet's edges would lie"]}, "run_times": ["starting structure from the learned potential PET-MAD, 2 runs (62 to 68 atoms): 52 to 95 s each on 16 vCPUs (AMD EPYC, Intel Xeon).", "r²SCAN+rVV10 relaxation in our DFT code, 2 runs (62 to 68 atoms): 384 to 427 s each on 16 vCPUs (AMD EPYC).", "r²SCAN+rVV10 single point in our DFT code (62 atoms): 92 s on 16 vCPUs (AMD EPYC).", "r²SCAN+rVV10 single points on the whole and its two parts in our DFT code, 2 runs (62 to 68 atoms): 96 to 214 s each on 16 vCPUs (AMD EPYC, Intel Xeon).", "r²SCAN+rVV10 single point in our DFT code (68 atoms): 54 s on 60 vCPUs (AMD EPYC)."]}